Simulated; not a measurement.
{"formula": "Zr3FeB7", "space_group": "Cmcm", "property": "plasma frequency and Fermi velocity", "method": {"name": "r²SCAN", "program": "The DFT code and BoltzTraP2 26.3.1", "known_error": "In our tests on 28 metals, its plasma frequencies missed the measured ones by 13% in the median and were mostly too high, most of all in the magnets Fe and FeSn, at 1.7 and 2.6 times the measured."}, "notes": ["BoltzTraP2 interpolated the bands from 7319 irreducible k-points. The sums over the Fermi surface are at 300 K, without spin–orbit coupling. The plasma frequency is Drude's, unscreened. All electrons are taken to have one mean free path λ, which isn't calculated. Correlations that make electrons heavier are left out.", "These are the figures of the magnetic order that is given, and can change much with that order.", "The remaining notes are on the crystal's structure and ground state.", "r²SCAN puts the magnetic metals Cr, Fe and Co too low in energy beside many of their compounds, so one that has been made can seem unstable, most of all where that element is among its competing phases.", "r²SCAN can give a metal moments that are too large, or that the real one lacks, and can choose the wrong order."], "values": {"plasma_frequency_eV": 2.28, "rms_fermi_velocity_1e5_m_per_s": 2.63, "resistivity_times_mean_free_path_1e-16_ohm_m2": 27.6, "lowest_plasma_frequency_eV": 2.1, "highest_plasma_frequency_eV": 2.6, "resistivity_times_mean_free_path_along_best_axis_1e-16_ohm_m2": 22.5, "resistivity_times_mean_free_path_along_worst_axis_1e-16_ohm_m2": 32.1}, "structure": {"cell": {"a": 3.289, "b": 14.863, "c": 8.997}, "sites": [["Zr", "4c", 0, 0.2459, 0.25], ["Zr", "8f", 0, 0.1058, 0.5551], ["Fe", "4c", 0, 0.049, 0.25], ["B", "4c", 0, 0.4456, 0.25], ["B", "8f", 0, 0.2736, 0.5329], ["B", "8f", 0, 0.3688, 0.6519], ["B", "8f", 0, 0.4827, 0.5936]], "relaxed_in": "r²SCAN", "starting_structure": "a calculated one from the Alexandria database"}, "ground_state": {"method": "r²SCAN", "program": "dft", "energy_above_hull_meV_per_atom": 74, "magnetic_order": "antiferromagnetic"}, "notes_on_the_results": {"notes": ["The plasma frequency is 2.60 eV along a, 2.11 along b and 2.10 along c, with a root mean square of 2.28. On their own k-mesh, these sums have 0.29 states per eV and atom at the Fermi level.", "The resistivity times λ is 22.5 × 10⁻¹⁶ Ω m² along a, 30.2 along b and 32.1 along c, with a harmonic mean of 27.6."]}, "run_times": {"this_property": ["r²SCAN single point with band energies, 37 runs (44 atoms, 224 k-points, spin-polarised): from 48 s (bands at 62 k-points) to 5.0 min (bands at 385 k-points) on 16 vCPUs (AMD EPYC), summing to 2.3 h.", "BoltzTraP2, band interpolation and Boltzmann transport, 5 runs (44 atoms, 16 bands): from 3 s (62 irreducible k-points) to 35 s (2,685 irreducible k-points) on 4 vCPUs (Intel Xeon), summing to 51 s.", "BoltzTraP2, band interpolation and Boltzmann transport (44 atoms, 16 bands, 7,319 irreducible k-points): 2.4 min on 32 vCPUs (AMD EPYC).", "Together these used 38 vCPU-hours."]}}